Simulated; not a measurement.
{"formula": "Cr14MoO24", "space_group": "P-1", "property": "magnetic ground state among collinear orders", "method": {"name": "r²SCAN+U (U = 1 eV on Cr and 2.7 eV on Mo)", "program": "dft", "known_error": "On oxides and halides with a U in our tests, it told rightly whether a magnet has a net moment or is an antiferromagnet in 158 of 184, missed measured ordered moments by 0.3 μB on average, and gave an order to 10 of 11 that really have none. Its competing phases and elements may have used any of our builds. Put on one zero, their energies agreed within 0.13 meV per atom in nine of ten, but about one magnetic run in fifty ended in another state."}, "notes": ["The moments are spins alone, and a site's is that within a sphere whose radius is about 0.4 of its atom's shortest bond.", "A label such as Cr1 counts that element's sites, in the structure's order.", "In our tests on oxides, the gap in r²SCAN with a U missed measured ones by 0.5 eV on average, and was about as often too wide as too narrow."], "caution": "Some of these results are doubtful; see the notes after them.", "structure": {"cell": {"a": 5.026, "b": 5.385, "c": 16.586, "alpha": 83.91, "beta": 81.32, "gamma": 62.31}, "sites": [["Cr", "2i", 0.0626, 0.4601, 0.413], ["Cr", "2i", 0.064, 0.6742, 0.2104], ["Cr", "2i", 0.2083, 0.7779, 0.8295], ["Cr", "2i", 0.3189, 0.699, 0.6618], ["Cr", "2i", 0.3079, 0.9207, 0.4622], ["Cr", "2i", 0.4022, 0.0911, 0.0901], ["Cr", "2i", 0.4357, 0.8402, 0.2888], ["Mo", "1a", 0, 0, 0], ["O", "2i", 0.0148, 0.7114, 0.9382], ["O", "2i", 0.0408, 0.7375, 0.4859], ["O", "2i", 0.1068, 0.118, 0.3616], ["O", "2i", 0.1554, 0.1125, 0.8916], ["O", "2i", 0.214, 0.4988, 0.7629], ["O", "2i", 0.2322, 0.9535, 0.1886], ["O", "2i", 0.2557, 0.5695, 0.3123], ["O", "2i", 0.2911, 0.9846, 0.7324], ["O", "2i", 0.3644, 0.3576, 0.61], ["O", "2i", 0.3851, 0.3879, 0.1474], ["O", "2i", 0.4095, 0.8088, 0.0169], ["O", "2i", 0.4883, 0.191, 0.4378]], "relaxed_in": "r²SCAN+U (U = 1 eV on Cr and 2.7 eV on Mo)", "starting_structure": "a calculated one from the Materials Project"}, "values": {"magnetic_order": "antiferromagnetic", "kind_of_order_is_decided_in_this_method": true, "net_moment_μB_per_formula_unit": 0.0, "site_moments_μB": {"Cr1": [2.41, -2.41], "Cr2": [2.3, -2.3], "Cr3": [2.31, -2.31], "Cr4": [2.39, -2.39], "Cr5": [2.4, -2.4], "Cr6": [2.33, -2.33], "Cr7": [2.42, -2.42]}, "list_of_orders": [{"order": "spins opposed in none of the Cr2–Cr3 pairs at 2.70 Å, all of the Cr4–Cr7 pairs at 2.70 Å, all of the Cr3–Cr4 pairs at 2.85 Å, none of the Cr2–Cr6 pairs at 3.47 Å, none at 3.67 Å and none at 3.76 Å (0.5 μB on Mo)", "energy_meV_per_magnetic_atom": -19.6}, {"order": "spins opposed in none of the Cr2–Cr3 pairs at 2.70 Å, all of the Cr4–Cr7 pairs at 2.70 Å, none of the Cr3–Cr4 pairs at 2.85 Å, none of the Cr2–Cr6 pairs at 3.47 Å, none at 3.67 Å and none at 3.76 Å (0.5 μB on Mo)", "energy_meV_per_magnetic_atom": -14.9}, {"order": "spins opposed in all of the Cr2–Cr3 pairs at 2.70 Å, none of the Cr4–Cr7 pairs at 2.70 Å, all of the Cr3–Cr4 pairs at 2.85 Å, none of the Cr2–Cr6 pairs at 3.47 Å, all at 3.67 Å and all at 3.76 Å (0.5 μB on Mo)", "energy_meV_per_magnetic_atom": -12.3}, {"order": "the ground state's order (spins opposed in all of the Cr2–Cr3 pairs at 2.70 Å, all of the Cr4–Cr7 pairs at 2.70 Å, all of the Cr3–Cr4 pairs at 2.85 Å, all of the Cr2–Cr6 pairs at 3.47 Å, all at 3.67 Å and all at 3.76 Å)", "energy_meV_per_magnetic_atom": -7.4}, {"order": "parallel spins (0.5 μB on Mo)", "energy_meV_per_magnetic_atom": 0}, {"order": "Cr opposed to Mo (0.5 μB on Mo)", "energy_meV_per_magnetic_atom": 12.5}]}, "ground_state": {"method": "r²SCAN+U", "program": "dft", "energy_above_hull_meV_per_atom": 63}, "notes_on_the_results": {"notes": ["By their coarse meshes of k-points, the list's energies can be several meV off.", "Spins are opposed in all of the Cr1–Cr5 pairs at 2.66 Å and in all of the Cr4–Cr7 pairs at 2.66 Å.", "This is the lowest state found from 101 collinear starts. The list's distances and energies, per Cr, are from rougher runs with fewer k-points, on the structure relaxed from parallel spins. With the two compared states relaxed and with the full k-points, this state lies 27 meV per Cr below parallel spins. The order that is lowest in the list ends 1.2 meV per Cr above this one. The list leaves out further states, from −13.1 up. In the list, the states at −19.6, −14.9, −12.3, 0 and +12.5 are metals.", "This order ends lower than in the list, after a relaxation that shifts atoms by up to 0.06 Å."]}}